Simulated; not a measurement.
{"formula": "TiTa2O6", "space_group": "P4_2/mnm", "property": "lattice thermal conductivity", "of": {"temperature_K": 300}, "method": {"name": "the phonons' Boltzmann equation with three-phonon, four-phonon and isotope scattering but none by spins, and wave-like tunnelling between branches, on forces from r²SCAN+U", "program": "The DFT code, phono3py 4.13 and FourPhonon 1.3, with our own scripts for the force constants", "known_error": "In our test of r²SCAN near 300 K on 44 crystals that are bonded in three dimensions, it lay typically 13% above single crystals' measured values and 50% above polycrystals', and one in ten was off by a factor of 2. None of those was a metal or a magnet, or held hydrogen."}, "notes": ["The crystal is taken as perfectly ordered, and any mixing of its elements on one kind of site, as in a solid solution, would usually lower the conductivity, and greatly if their masses differ widely.", "The conductivity is a mean over directions, for the perfect lattice as it is at 0 K, whether or not that survives to this temperature.", "The force constants were fitted to the forces in 34 randomly displaced supercells, with Born charges found by perturbation theory with PBEsol+U, on the crystal as relaxed in that, with a U of 4 eV on Ti.", "The strongest bonds set the cubic forces' share, which says little of a loosely held atom.", "The carriers' medians are weighted by the heat that each mode carries, and that of the free path needn't be the product of the other two. These medians follow whichever modes still carry the heat, so more scattering can raise them.", "Branches are counted from the lowest at each wavevector.", "The phonons' mesh has 405 wavevectors, and a listed mode's share of the heat is that of all its equivalent wavevectors together. The modes nearest Γ also stand for the longer waves that the mesh misses, so their shares, and those of the lowest frequencies, depend on the mesh.", "Tunnelling between branches is in the conductivity, and is left out of the shares of the heat and of the medians.", "The grains' walls are taken to scatter every phonon. The values by axis within one grain have the bulk crystal's tunnelling.", "The heat capacity and the diffusivity too are the vibrations' alone.", "Wavevectors q are in the reciprocal axes of the conventional cell.", "The values leave out spin–orbit coupling.", "The remaining notes are on the crystal's structure and ground state.", "r²SCAN+U can choose the wrong magnetic order, or give one to a crystal that really has none.", "A U can give moments to a compound with one d electron that really has none, as it does the metal SrVO₃, and VO₂, whose ions really pair."], "values": {"conductivity_W_per_m_K": 7.5, "conductivity_by_axis_W_per_m_K": {"a": 8.2, "b": 8.2, "c": 6.0}, "isotopically_pure_conductivity_W_per_m_K": 7.5, "conductivity_in_100_nm_grains_W_per_m_K": 5.3, "conductivity_by_axis_within_one_100_nm_grain_W_per_m_K": {"a": 5.8, "b": 5.8, "c": 4.2}, "frequency_below_which_heat_is_carried_in_100_nm_grains_cm-1": {"50%": 94, "90%": 266}, "percent_of_heat_by_the_lowest_three_branches_in_100_nm_grains": 35, "lattice_thermal_diffusivity_mm2_per_s": 2.7, "isochoric_heat_capacity_MJ_per_m3_K": 2.72, "heat_carriers": {"median_free_path_nm": 27, "median_speed_km_per_s": 2.8, "median_lifetime_ps": 8.2, "percent_of_heat_capacity_that_carries_half_the_heat": 1.2}, "frequency_below_which_heat_is_carried_cm-1": {"50%": 77, "90%": 232}, "percent_of_heat_by_frequency_cm-1": {"0 to 50": 30, "50 to 100": 40, "100 to 150": 12, "150 to 200": 6, "200 to 250": 4, "250 to 300": 4, "over 300": 5}, "percent_of_heat_by_branch": {"1": 20, "2": 15, "3": 13, "4": 12, "5": 16, "6": 3, "7 to 54": 22}, "modes_that_carry_the_most_heat": [{"branch": 1, "at": "q = (1/9, 0, 0)", "equivalent_wavevectors": 4, "frequency_cm-1": 23, "speed_km_per_s": 3.0, "lifetime_ps": 110, "percent_of_heat": 5.2}, {"branch": 1, "at": "q = (1/9, 0, 1/5)", "equivalent_wavevectors": 8, "frequency_cm-1": 35, "speed_km_per_s": 3.0, "lifetime_ps": 47, "percent_of_heat": 3.7}, {"branch": 5, "at": "q = (1/9, 0, 1/5)", "equivalent_wavevectors": 8, "frequency_cm-1": 67, "speed_km_per_s": 5.1, "lifetime_ps": 17, "percent_of_heat": 3.7}, {"branch": 2, "at": "q = (2/9, 1/9, 0)", "equivalent_wavevectors": 8, "frequency_cm-1": 53, "speed_km_per_s": 5.4, "lifetime_ps": 14, "percent_of_heat": 2.9}, {"branch": 2, "at": "q = (1/9, 0, 0)", "equivalent_wavevectors": 4, "frequency_cm-1": 40, "speed_km_per_s": 5.0, "lifetime_ps": 20, "percent_of_heat": 2.7}, {"branch": 2, "at": "q = (1/9, 0, 1/5)", "equivalent_wavevectors": 8, "frequency_cm-1": 42, "speed_km_per_s": 3.8, "lifetime_ps": 18, "percent_of_heat": 2.2}, {"branch": 5, "at": "q = (1/9, 1/9, 1/5)", "equivalent_wavevectors": 8, "frequency_cm-1": 86, "speed_km_per_s": 5.4, "lifetime_ps": 9.6, "percent_of_heat": 2.2}, {"branch": 1, "at": "q = (1/9, 1/9, 0)", "equivalent_wavevectors": 4, "frequency_cm-1": 24, "speed_km_per_s": 2.2, "lifetime_ps": 100, "percent_of_heat": 2.1}], "heat_capacity_weighted_anharmonic_linewidth_percent_of_frequency": 2.2, "cubic_forces_at_classical_thermal_displacements_percent_of_harmonic": 17, "four_phonon_percent_of_heat_carrying_phonons_scattering": 10, "tunnelling_percent_of_conductivity": 7}, "structure": {"cell": {"a": 4.814, "c": 9.144}, "sites": [["Ti", "2a", 0, 0, 0], ["Ta", "4e", 0, 0, 0.3292], ["O", "4f", 0.3139, 0.3139, 0], ["O", "8j", 0.2924, 0.2924, 0.3227]], "relaxed_in": "r²SCAN+U (U = 1.4 eV on Ti)", "starting_structure": "a calculated one from the Alexandria database"}, "ground_state": {"method": "r²SCAN+U", "program": "dft", "energy_above_hull_meV_per_atom": 18, "magnetic_order": "antiferromagnetic"}, "notes_on_the_results": {"notes": ["The forces are those of the antiferromagnetic state that was calculated, at 0 K. Its spins or orbitals then have less symmetry than the crystal, so the fit averages the force constants over their domains, and misses the harmonic forces by 1.0%. Heat that the spins carry is left out, and so is their scattering of phonons. That scattering would lower the lattice's part, above all where the spins are disordered. In our test at 300 K, MnF₂, MnO and MnTe, and NiO and Fe₂O₃ with a U, came out at 0.7 to 1.4 times their measured conductivities, but Cr₂O₃ at 3.4 times.", "The conductivity would be 17% higher without four-phonon scattering, and 1% higher in the relaxation-time approximation.", "Our own correction for the longest sound waves, which phono3py's mesh samples poorly, gives 12% of the conductivity.", "Tunnelling isn't calculated again for the mean values without four-phonon scattering, with one isotope of each element and in grains, but is held at 0.49 W/(m K).", "By the fitted force constants, the lowest optical mode at Γ is 54 cm⁻¹, moving the atoms mostly perpendicular to c, with 97% of its kinetic energy on Ta; and the lowest mode of the waves that double the cell, at Z, is 37 cm⁻¹, moving the atoms mostly perpendicular to c, with 88% of its kinetic energy on Ta. Under 40 cm⁻¹ the fit can be off by tens of cm⁻¹, and can hide a weak instability.", "A separate calculation of its harmonic spectrum, by frozen waves, found no imaginary mode at its own wavevectors."]}, "run_times": {"this_property": ["Drawing of randomly displaced supercells: 3 s on 4 vCPUs (AMD EPYC).", "r²SCAN+U single point, 34 runs (spin-polarised): from 3.7 min (108 atoms, 18 k-points) to 47 min (180 atoms, 12 k-points) on 16 vCPUs, summing to 5.9 h.", "r²SCAN+U single point, 4 runs (spin-polarised): from 5.5 min (108 atoms, 48 k-points) to 16 min (180 atoms, 32 k-points) on 32 vCPUs (AMD EPYC), summing to 42 min.", "PBEsol+U single point, 2 runs (36 atoms, 24 k-points, spin-polarised): 29 to 32 s each on 4 vCPUs (AMD EPYC).", "PBEsol+U single point, 2 runs (36 atoms, spin-polarised): 23 s (96 k-points) and 23 s (90 k-points) on 16 vCPUs (AMD EPYC).", "PBEsol+U search for the lowest filling of the orbitals (36 atoms, 12 k-points, spin-polarised, light settings): 3.3 min on 4 vCPUs (AMD EPYC).", "PBEsol+U relaxation (36 atoms, 54 k-points, spin-polarised, 6 steps): 55 s on 16 vCPUs (AMD EPYC).", "PBEsol+U single point with band energies, 2 runs (36 atoms, 90 k-points, spin-polarised): 39 s (bands at 18 k-points) and 1.7 min (bands at 91 k-points) on 16 vCPUs (AMD EPYC).", "PBEsol+U DFPT permittivity and Born charges with their ground state (36 atoms, 60 k-points, 240-point k-mesh for the field's response in a reduced basis, spin-polarised): 7.7 min on 32 vCPUs (AMD EPYC).", "phono3py and FourPhonon, phonon Boltzmann transport with three-phonon scattering and randomly sampled four-phonon processes, after a fit of force constants to given forces (18 atoms, 405 three-phonon q-points): 2.3 min on 16 vCPUs (Intel Xeon).", "Together these used 123 vCPU-hours."]}}